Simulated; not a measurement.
{"material": "Fd-3m YIr₂(111) on P6/mmm TiB₂(0001)", "family": "joints between two conductors", "design": {"substrate": "TiB2", "film": "YIr2", "fit": 1}, "method": "One abrupt interface between two stoichiometric slabs in vacuum, at 0 K, with the film strained to the substrate. Indices are on the axes of each space group's standard setting. Each crystal was relaxed beforehand in r²SCAN+rVV10 in VASP. The learned potential PET-MAD ranked its faces and endings, and with D3 chose the arrangement, and but for magnetic metals and some other magnets set the film's thinning and inner displacements and each slab's far face, which DFT holds as they are. r²SCAN+rVV10 in our DFT code (PAW, 480 eV, dipole correction) relaxed up to 6 Å on each side of the interface, and the same atoms of each slab alone, for up to three pairs of endings. The values are those of the pair with the highest work of separation less the cost of its two cuts, which is the potential's less what the bare slabs gain in DFT.", "check_against_measurements": {"summary": "The works were compared with published values for 30 pairs. The 6 pairs of solid elements, whose values rest on estimated surface energies, were 0.27 J/m² off (root mean square), but the 24 of a metal on a carbide, nitride or boride, mostly measured as liquid drops and then raised by 28% (the median by which the solid metals' calculated surface energies exceed their liquids' measured surface tensions), were 1.3 J/m² too high on average, and their differences hardly beat predicting none (1.15 against 1.26 J/m²). The work functions of 41 faces, nearly all of elements, were 0.31 eV off, and 0.11 eV too low on average. Works between other compounds, and the distance, are unchecked. About a fifth of the library was added after this comparison: most of its magnets, ordered alloys and semimetals, every crystal of over 24 atoms, and those with Pr, Nd or a noble gas.", "properties": {"work of separation": {"bar": "missed, with an error in a change of 1.18 J/m², against a bar of 0.45 and 1.44 for predicting no change", "least_change_taken_as_resolved": "1.45 J/m²"}, "contact potential": {"bar": "missed, with an error in a change of 0.41 eV, against a bar of 0.30 and 0.82 for predicting no change", "least_change_taken_as_resolved": "0.45 eV"}}}, "warnings": ["Nothing tests how far the two crystals would react in time, or whether this interface could be grown. Other faces, endings or oxygen contents can give very different values."], "substrate": {"formula": "TiB2", "space_group": "P6/mmm", "lattice_lengths_A": [3.026, 3.026, 3.219], "face": "(0001)", "cells_in_the_ending": 1, "outer_planes_before_relaxing": "B₂, Ti at 1.6 Å", "on_the_relaxed_bare_face": "each element's outermost atom lies at a depth of 0.0 Å for B and 1.5 Å for Ti", "bare_work_function_eV": 6.25}, "film": {"formula": "YIr2", "space_group": "Fd-3m", "lattice_lengths_A": [7.514, 7.514, 7.514], "face": "(111)", "cells_in_the_ending": 1, "outer_planes_before_relaxing": "Ir, Y at 0.5 Å, Ir₃ at 2.2 Å", "on_the_relaxed_bare_face": "each element's outermost atom lies at a depth of 0.0 Å for Ir and 0.4 Å for Y", "note": "The lattice lengths are the unstrained crystal's, and the bare levels the strained film's.", "bare_work_function_eV": 3.55}, "fit": "1 cell of YIr₂(111) on 3 of TiB₂(0001), with [1-10] along [1-100], in 23.8 Å² and 54 atoms; the film is strained by −1.3% and −1.3% in the plane and +1.3% along its normal", "values": {"work_of_separation_J_per_m2": 5.73, "shortest_distance_across_A": 2.29, "contact_potential_eV": -2.71}, "standard_errors": {}, "definitions": {"work_of_separation_J_per_m2": "The energy to part the interface into two relaxed slabs, with the film still strained.", "shortest_distance_across_A": "The shortest distance between an atom of the substrate and one of the film.", "contact_potential_eV": "The film's work function less the substrate's, on the bare faces that join."}, "search": ["the learned potential PET-MAD, with D3's dispersion, relaxed 48 placings of 6 pairs of endings, and has a work of separation of 5.58 J/m² for this one", "TiB₂ ends, before relaxing and in one cell of its face, in B₂, Ti at 1.6 Å", "YIr₂ ends, before relaxing and in one cell of its face, in Ir, Y at 0.5 Å, Ir₃ at 2.2 Å"], "other_endings": ["in the same DFT with YIr₂ ending in Y, Ir at 0.5 Å, Y at 1.1 Å, Ir₃ at 2.7 Å, which ranks 0.31 J/m² behind: contact potential −2.43 eV and work of separation 5.59 J/m², with a bare work function of 3.83 eV for YIr₂ and Ir–B nearest across (its joined cell's furthest atom, of Y, moved 0.49 Å)", "in the same DFT with TiB₂ ending in Ti, B₂ at 1.6 Å, which ranks 1.46 J/m² behind: contact potential −1.33 eV and work of separation 4.31 J/m², with a bare work function of 4.88 eV for TiB₂ and Ir–Ti nearest across (its joined cell's furthest atom, of Y, moved 0.11 Å)"], "bonding": "shortest distance across 2.29 Å (Ir–B, the film's atom first); contacts within 1.17 times their covalent radii and 0.7 Å of both atoms' shortest: Ir–B 25.2 per nm² at 2.29–2.30 Å, Y–B 25.2 per nm² at 2.66–2.67 Å", "structure": {"cell_A": [[0.0, 5.242, 0.0], [-4.54, -2.621, 0.0], [0.0, 0.0, 38.4]], "symbols": "Ti B B Ti B B Ti B B Ti B B Ti B B Ti B B Ti B B Ti B B Ti B B Ti B B Ti B B Ti B B Y Ir Ir Ir Y Ir Y Ir Ir Ir Y Ir Y Ir Ir Ir Y Ir", "substrate_atoms": 36, "positions_from_the_learned_potential_A": [[-3.03, -0.0, 6.68], [-3.03, 1.75, 8.26], [-1.52, 0.87, 8.26], [-3.03, -0.0, 9.88], [-3.03, 1.75, 11.48], [-1.51, 0.87, 11.48], [-3.03, 0.0, 13.09], [-3.03, 1.75, 14.68], [-1.51, 0.87, 14.68], [-3.03, -0.0, 16.29], [-3.01, 1.73, 17.85], [-1.53, 0.87, 17.85], [-0.0, -0.0, 6.68], [-0.0, 1.75, 8.26], [-3.03, -1.75, 8.26], [-0.0, -0.0, 9.88], [-0.0, 1.75, 11.48], [-3.03, -1.75, 11.48], [0.0, 0.0, 13.09], [-4.54, -0.87, 14.68], [-3.03, -1.75, 14.68], [-4.54, 2.62, 16.31], [-4.53, -0.86, 17.85], [-3.01, -1.73, 17.85], [-1.52, 2.62, 6.68], [-1.52, -0.87, 8.26], [-0.0, 3.49, 8.26], [-1.51, 2.62, 9.88], [-1.51, 4.37, 11.48], [-4.54, 0.87, 11.48], [-1.51, 2.62, 13.09], [-1.51, 4.37, 14.68], [-4.54, 0.87, 14.68], [-1.51, 2.62, 16.29], [-1.53, -0.88, 17.85], [-4.53, 0.86, 17.85], [-3.02, -0.0, 31.72], [-0.74, 1.29, 30.28], [-3.05, 2.62, 30.28], [-0.73, 3.95, 30.28], [-3.03, 0.0, 28.55], [-1.51, 2.63, 28.13], [-0.0, 0.0, 27.53], [-2.27, -1.3, 25.92], [-0.0, 2.63, 25.92], [-2.27, 1.32, 25.92], [-4.53, -2.62, 24.21], [-3.02, 0.0, 23.74], [-1.51, 2.63, 23.15], [-3.77, 1.3, 21.53], [-1.52, 0.0, 21.54], [-3.77, -1.3, 21.52], [-1.51, 2.62, 19.89], [-4.53, 2.62, 19.3]], "relaxed_positions_A": [[-3.03, -0.0, 6.68], [-3.03, 1.75, 8.26], [-1.52, 0.87, 8.26], [-3.03, -0.0, 9.88], [-3.03, 1.75, 11.48], [-1.51, 0.87, 11.48], [-3.03, 0.0, 13.09], [-3.03, 1.75, 14.69], [-1.51, 0.87, 14.69], [-3.03, -0.0, 16.31], [-3.02, 1.74, 17.87], [-1.52, 0.88, 17.87], [-0.0, -0.0, 6.68], [-0.0, 1.75, 8.26], [-3.03, -1.75, 8.26], [-0.0, -0.0, 9.88], [0.0, 1.75, 11.48], [-3.03, -1.75, 11.48], [0.0, 0.0, 13.09], [-4.54, -0.88, 14.69], [-3.03, -1.75, 14.69], [-4.54, 2.62, 16.34], [-4.54, -0.86, 17.87], [-3.02, -1.74, 17.87], [-1.52, 2.62, 6.68], [-1.52, -0.87, 8.26], [-0.0, 3.49, 8.26], [-1.51, 2.62, 9.88], [-1.51, 4.37, 11.48], [-4.54, 0.87, 11.48], [-1.51, 2.62, 13.09], [-1.51, 4.37, 14.69], [-4.54, 0.87, 14.69], [-1.51, 2.62, 16.3], [-1.52, -0.88, 17.88], [-4.54, 0.86, 17.88], [-3.01, -0.0, 31.74], [-0.74, 1.28, 30.3], [-3.05, 2.62, 30.31], [-0.73, 3.95, 30.31], [-3.02, 0.0, 28.58], [-1.51, 2.62, 28.16], [0.0, 0.0, 27.55], [-2.27, -1.3, 25.94], [0.0, 2.62, 25.94], [-2.26, 1.31, 25.94], [-4.54, -2.62, 24.23], [-3.02, 0.01, 23.78], [-1.51, 2.63, 23.15], [-3.76, 1.28, 21.53], [-1.54, 0.0, 21.54], [-3.78, -1.3, 21.57], [-1.52, 2.62, 19.89], [-4.54, 2.62, 19.36]], "largest_force_eV_per_A": 0.022}, "run_times": ["structure search with the learned potential PET-MAD and D3 (54 atoms): 167 s on 16 vCPUs (AMD EPYC).", "r²SCAN+rVV10 relaxation of a slab in our DFT code, 2 runs (18 to 54 atoms): 75 to 308 s each on 16 vCPUs (AMD EPYC).", "r²SCAN+rVV10 single point of a slab in our DFT code, 2 runs (18 to 54 atoms): 79 to 242 s each on 16 vCPUs (AMD EPYC).", "r²SCAN+rVV10 relaxation of a slab in our DFT code, 5 runs (18 to 54 atoms): 21 to 128 s each on 16 vCPUs (AMD EPYC, Intel Xeon).", "r²SCAN+rVV10 single point of a slab in our DFT code, 5 runs (18 to 54 atoms): 27 to 97 s each on 16 vCPUs (AMD EPYC)."]}